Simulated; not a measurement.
{"step": "AlHCl2* → AlHCl* + Cl*", "face": "CoAl(110)", "about": "Part of a network of reactions for the thermal atomic layer deposition of CoAl on itself. The slab was cut from the crystal at rev-vdW-DF2's lattice (a = 2.839 Å), and is 6.2 Å thick, with its lowest 50% of atoms held and Al and Co outermost. It's the face that NiAl and RhAl have lowest in rev-vdW-DF2, and its surface energy is 5% above that of CoAl's own lowest, (210), at the middle of the film's range of chemical potentials. In rev-vdW-DF2's tests of this slab with Cl, CO and an adatom, a finer k-mesh than the energies' moved an energy of adsorption by up to 0.02 eV (0.8%), a wider cell (where the site was the same) by 0.006 eV (0.3%), and more held layers by 0.04 eV (1.9%), where the percentages are of those energies' mean size. The clean slab has no moment in rev-vdW-DF2, but r²SCAN+rVV10 has a magnetic state that is 41 meV an atom lower, which isn't used.", "method": "Plane-wave PAW DFT in our DFT code. rev-vdW-DF2 made the structures and vibrations, from starts that learned potentials proposed, and r²SCAN+rVV10, optB88-vdW and RPBE are single points on those structures. optB88-vdW is close kin to rev-vdW-DF2, so their agreement shows little, and RPBE has no dispersion, so it binds large fragments too weakly. A star marks what is adsorbed. Each fragment is alone in its cell on a clean face, where a film that grows is crowded and rough. Energies are electronic, with no zero-point energy unless they say so. The slab is Al32Co32, with its lowest 32 atoms held, in a cell of 0.91 nm² by 22.5 Å, with a dipole correction. Its k-mesh is 2×2 shifted for structures and 3×3 shifted for energies, which are extrapolated from a Gaussian smearing of 0.2 eV. Each energy had a search for lower electronic states. rev-vdW-DF2's also tested for a magnet, and the other methods have spin only where it found one. Wavenumbers are with the slab held still, so by the reduced mass the stretch of a bond to one of its atoms is too low, by up to about half where that atom is much the lighter. Reactants and products are each at their lowest found, and apart, from runs that aren't among those timed here. Free molecules and solids were relaxed in rev-vdW-DF2 too, in cells and meshes of their own, and each method has one cutoff for them and the slab. Atoms count as bonded within 1.22 times the sum of their covalent radii plus 0.1 Å, and hollows of different stacking aren't told apart.", "search": "The learned potential PET-MAD began 18 scans and 40 guesses with the bonds half made, and refined the lowest, which it also tried at 24 other places. Another learned potential climbed from 32 copies of the lowest tops. DFT tried 1 of the lowest paths, and a lower one may exist. Moves between sites and conformers are taken to be faster than the step. One calculator jumped between all these structures, which is the likely cause of any warning on its trajectory's energy.", "known_errors": ["Against 15 barriers of small molecules on Ru, Rh, Ir and NiAl, derived from measurements (three are those of functionals that match molecular beams, one of them RPBE), the mean absolute error was 0.41 eV (46% of the mean size) in rev-vdW-DF2, 0.50 (55%) in r²SCAN+rVV10, 0.35 (39%) in optB88-vdW and 0.16 (18%) in RPBE. On average rev-vdW-DF2 put the 7 from the gas 0.56 eV (77%) too low, the 5 splittings on the surface 0.29 eV (31%) too low and the 3 recombinations 0.28 eV (22%) too high. In rev-vdW-DF2, 29 differences between them of over 0.2 eV (0.87 on average) were 58% off, and 86% had the right sign. So rev-vdW-DF2 missed our pass mark (0.2 eV and 25%, with differences under 50% off and 85% right in sign). RPBE met it. Trends between faces are barely tested. No measured case had a halogen, a precursor or a large ligand, or was on Mo or a silicide.", "In all 26 whole reactions that were checked against tabulated enthalpies (of metal halides, carbonyls and RuO₄), all four methods put the way from the gaseous precursor to the film too far uphill, by a mean 1.6 to 1.9 eV a molecule (47% to 57% of the mean size). Their spread doesn't show this error, and how it's shared among the steps is unknown.", "A random 162 steps were searched again on PET-MAD alone, about three times as hard and from another seed. In rev-vdW-DF2 its top was over 0.1 eV lower (about 14% of a typical barrier) in 24, and that much higher in 11. Only 10 of the lower ones were converged saddles that lead to the products, and those were at most 0.5 eV lower.", "As a test of the program alone, VASP made r²SCAN+rVV10 single points on the same structures for 1099 steps of smaller fragments without spin. Its barriers differed from our DFT code's by a mean 0.004 eV (0.6% of their mean size), and by at most 0.03."], "outcome": "The top is a saddle that was converged on DFT's forces, with a negative curvature along its mode. DFT relaxations from its two sides gave the structures before and after it. Those could stop at 0.05 eV/Å, so either may be a shelf and no true minimum.", "top_above_the_reactants_eV": {"rev-vdW-DF2": 0.13, "r²SCAN+rVV10": 0.04, "optB88-vdW": 0.16, "RPBE": 0.19, "range": "0.15 eV, 115% of their mean size (0.12 eV without RPBE)"}, "top_above_the_free_molecule_eV": {"rev-vdW-DF2": -2.62, "r²SCAN+rVV10": -3.01, "optB88-vdW": -2.51, "RPBE": -1.8, "range": "1.21 eV, 49% of their mean size (0.50 eV without RPBE)", "signs": "agree"}, "reaction_energy_eV": {"rev-vdW-DF2": -0.3, "r²SCAN+rVV10": -0.49, "optB88-vdW": -0.21, "RPBE": -0.17, "range": "0.32 eV, 109% of their mean size (0.28 eV without RPBE)", "signs": "agree"}, "rates": {"about": "By transition-state theory, at kT/h over the highest in free energy of the top and the two sides, with no tunnelling, diffusion or count of equivalent paths. Where two fragments meet, a constant is per site, and is to be multiplied by both coverages. The adsorbate's atoms vibrate harmonically on a rigid slab, with imaginary modes and those under 50 cm⁻¹ raised to that, which understates the entropy of what is loosely bound.", "°C": [200, 300, 400], "forward": {"rev-vdW-DF2_zero_point_change_to_the_top_eV": -0.01, "rev-vdW-DF2_prefactor_over_the_top_at_300_°C_per_s": "2.2e+12", "log10_rate_constant_per_s": {"rev-vdW-DF2": [11.1, 11.3, 11.5], "r²SCAN+rVV10": [12.0, 12.1, 12.2], "optB88-vdW": [10.8, 11.0, 11.2], "RPBE": [10.4, 10.7, 11.0], "range": [1.6, 1.4, 1.2], "range_without_RPBE": [1.2, 1.1, 1.0]}}, "backward": {"rev-vdW-DF2_zero_point_change_to_the_top_eV": 0.0, "rev-vdW-DF2_prefactor_over_the_top_at_300_°C_per_s": "4.4e+12", "log10_rate_constant_per_s": {"rev-vdW-DF2": [8.0, 8.8, 9.4], "r²SCAN+rVV10": [7.1, 8.1, 8.8], "optB88-vdW": [8.7, 9.4, 9.9], "RPBE": [8.8, 9.5, 9.9], "range": [1.7, 1.4, 1.1], "range_without_RPBE": [1.6, 1.3, 1.1]}}, "from_the_gas": {"about": "Of an ideal gas that is trapped at every collision, and then either leaves or takes this step, on 15 sites a nm².", "collisions_per_site_and_s_at_10_Pa": [8100.0, 7400.0, 6800.0], "log10_chance_per_collision": {"rev-vdW-DF2": [0.0, 0.0, 0.0], "r²SCAN+rVV10": [0.0, 0.0, 0.0], "optB88-vdW": [0.0, 0.0, 0.0], "RPBE": [0.0, 0.0, 0.0], "range": [0.0, 0.0, 0.0], "range_without_RPBE": [0.0, 0.0, 0.0]}}}, "in_rev-vdW-DF2": {"apart": {"AlHCl2*": "Al to 2 Al and 2 Co; Cl to 1 Al; H to 1 Co", "AlHCl*": "Al to 2 Al and 2 Co; H to 1 Co", "Cl*": "Cl to 1 Al and 2 Co"}, "along_the_path": {"before": {"eV_against_the_top_on_the_structures_mesh": -0.14, "parting_Al1–Cl3_Å": 2.21, "bonded": "Al to 2 Al and 2 Co; Cl to 1 Al; H to 1 Co"}, "top": {"eV_against_the_top_on_the_structures_mesh": 0.0, "parting_Al1–Cl3_Å": 2.55, "bonded": "Al to 2 Al and 2 Co; Cl to 1 Al; H to 1 Co"}, "after": {"eV_against_the_top_on_the_structures_mesh": -0.42, "parting_Al1–Cl3_Å": 3.53, "bonded": "Al to 2 Al and 2 Co; Cl to 1 Al and 2 Co; H to 1 Co"}}, "at_the_top": {"bonds_to_the_slab_Å": {"Al1–Co(s)": [2.38, 2.42], "Al1–Al(s)": [2.67, 2.92], "Cl3–Al(s)": [2.41], "H4–Co(s)": [1.53]}, "own_bonds_Å": {"Al1–Cl2": 2.11, "Al1–Cl3": 2.55, "Al1–H4": 1.96}, "bader_charge_e": -0.04, "bader_charges_e": {"Al1": 1.92, "Cl2": -0.8, "Cl3": -0.77, "H4": -0.39}, "work_function_eV": {"clean": 5.0, "with_it": 5.5}, "d_band_centre_of_the_bonded_atoms_when_clean_eV": -0.72, "largest_move_of_a_slab_atom_Å": 0.15, "wavenumbers_cm-1": "78i 53 58 79 156 176 195 240 310 550 662 1755", "structure_Å": "Al1 0.00 0.00 1.80; Cl2 -0.62 0.37 3.78; Cl3 2.22 -1.21 2.15; H4 1.09 1.57 1.36; Al(s) -1.83 1.34 -0.04; Al(s) 1.50 -1.05 -0.14; Co(s) 0.67 1.34 -0.10; Co(s) -0.95 -0.97 -0.15"}}, "notes": ["No barrier was sought between the gas and its adsorbed state."], "run_times": ["a search for a fragment's poses with the learned potential PET-MAD (68 atoms): 159 s on 16 vCPUs (AMD EPYC).", "a search for a step's saddles with the learned potential PET-MAD (68 atoms): 399 s on 16 vCPUs (Intel Xeon).", "rev-vdW-DF2 search for a saddle and its ends in our DFT code, with the learned potential PET-MAD choosing the steps (68 atoms): 179 s on 16 vCPUs (AMD EPYC).", "rev-vdW-DF2 relaxation of a slab in our DFT code (64 atoms): 17 s on 16 vCPUs (AMD EPYC).", "rev-vdW-DF2 single point on a slab in our DFT code, with a search for lower electronic states, 3 runs (64 to 68 atoms): 11 to 272 s each on 16 vCPUs (AMD EPYC).", "r²SCAN+rVV10 single point on a slab in our DFT code, with a search for lower electronic states, 2 runs (64 to 68 atoms): 62 to 75 s each on 16 vCPUs (AMD EPYC).", "optB88-vdW single point on a slab in our DFT code, with a search for lower electronic states, 2 runs (64 to 68 atoms): 22 to 23 s each on 16 vCPUs (AMD EPYC).", "RPBE single point on a slab in our DFT code, with a search for lower electronic states, 2 runs (64 to 68 atoms): 15 to 20 s each on 16 vCPUs (AMD EPYC).", "searches for saddles and their ends with a learned potential, and not DFT (68 atoms): 13 s on one shared H100.", "rev-vdW-DF2 force constants of an adsorbate by finite differences in our DFT code (68 atoms): 234 s on 16 vCPUs (AMD EPYC)."]}